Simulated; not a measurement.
{"property": "adsorption energy beyond DFT", "adsorbate": "HfCl4", "adsorbate_name": "hafnium tetrachloride", "adsorbate_formula": "Cl4Hf", "surface": "bare Cu(111)", "series": ["Adsorption of compounds of Hf on bare Cu(111), changing the ligands", "Adsorption of the compounds MCl4 on bare Cu(111), changing the central atom M", "Adsorption of HfCl4 on the close-packed faces of bare metals, changing the metal", "Adsorption of HfCl4 on bare Cu, changing the face", "Adsorption of HfCl4 on the metals, nitrides and oxides that meet in selective deposition, changing the surface"], "definition": "The energy of the slab with one adsorbate, less those of the relaxed clean slab and the free adsorbate, so that a negative one means binding. It has no zero-point, thermal or spin–orbit term.", "slab": "The slab was cut from the bulk crystal, with 4 atomic layers. The lowest 2 are held at the bulk's places. Its cell has 64 Cu, and one adsorbate on one side, which is 1.14 per nm².", "structures": "A value beyond DFT is from single points on r²SCAN+rVV10's lattice and structures, and not at its own minimum. The structure with the adsorbate is the lowest found in which it stays whole, from poses that learned potentials proposed. Its Hf is bonded to 4 Cu of the surface; 3 of its Cl are each bonded to 1 Cu of the surface.", "methods": {"RPA": "Exact exchange and the RPA's correlation on PBEsol's orbitals, with PAW, cutoffs of 570 eV for the orbitals and 200 eV for the response, and the DFT code's own corrections for that cutoff and for the mesh. It takes the whole slab, without spin, in a cell 22 Å high, with a shifted 2×2 mesh, and the free adsorbate in a box. The slab has Fermi–Dirac smearing of 0.1 eV.", "the functionals": "Plane-wave PAW DFT, with a dipole correction and Gaussian smearing of 0.2 eV, extrapolated to none. r²SCAN+rVV10 relaxed the slabs at a cutoff of 570 eV with a shifted 2×2 mesh, and their energies are single points with a shifted 4×4 mesh. rev-vdW-DF2 and vdW-DF2 each relaxed the lowest structure and its references again, with no search of its own (so a looser form may be lower in it) and with the slab scaled to its own lattice, at 510 eV (570 for vdW-DF2). The free adsorbate is in a box, at Γ with 0.01 eV of smearing. The DFT code's cutoffs are the middle of a smooth edge, and its single points have its search for lower electronic states. The slab's runs have no spin."}, "known_errors": {"beyond DFT": "This sort of face and adsorbate is unchecked against measurements. Against 16 measured energies of NH₃ and small organic molecules on Cu, Ag, Au and Pt, RPA erred by 0.12 eV (18%) on average, and missed our marks for changes between like cases; r²SCAN+rVV10 erred by 0.22 eV (31%) in the same cases. In tests of convergence alone, a finer mesh or a higher response cutoff moved the RPA by 0.01 eV (1%) on average.", "the functionals": "Against 16 measured energies of NH₃ and small organic molecules on Cu, Ag, Au and Pt, r²SCAN+rVV10 failed our check. It missed them by 0.22 eV on average (31% of their mean), always binding too strongly, and changes between like cases by 0.22 eV (42%). The other methods' errors in the energies were 11% in rev-vdW-DF2, 34% in vdW-DF2 and 55% in RPBE (4 cases). None of those adsorbates had Cl or Hf. Against the RPA on its own structures, on Cu, Ru, Mo and TiN, r²SCAN+rVV10 bound molecules more strongly by 0.42 eV on average (44%, in 38 cases), and atoms and radicals by 0.45 eV (12%, in 17). rev-vdW-DF2 did so by 21% and 13%. In 70 random cases, two searches that were at least as thorough as this one differed by over 0.05 eV in five (by up to 1.2 eV, or about 50%), and in a sixth only one of them found a minimum with the molecule whole. So a lower structure is missed in a few per cent or more. In 25 cases, 1.3 to 2 times the area moved the energy by 0.02 eV on average (1%), and 0.19 at most. On ten metallic faces two more held layers moved CO's and O's energies by 0.06 eV on average (2%), and by 0.13 at most."}, "doubts": ["Some of these results are doubtful; see the notes after them."], "adsorption_energy_eV": {"RPA": -0.76, "r²SCAN+rVV10": -1.23, "rev-vdW-DF2": -0.79, "vdW-DF2": -0.16}, "agreement": "All the methods agree on the sign.", "structure": {"about": "In Å, from the slab's nearest atom, with z along the outward normal.", "cell_ang": [[10.07, 0.0, 0.0], [-5.035, 8.721, 0.0], [0.0, 0.0, 27.0]], "adsorbate": ["Hf -1.50 -1.74 2.21", "Cl -2.77 0.34 2.44", "Cl 0.50 -0.30 2.36", "Cl -0.50 -3.39 3.52", "Cl -3.71 -2.86 2.35"], "nearest_atoms_of_the_slab": ["Cu 0.00 0.00 0.00", "Cu -3.80 -2.19 0.00", "Cu -2.56 0.03 -0.01", "Cu -1.26 -2.20 -0.24", "Cu -2.52 -4.37 -0.08", "Cu 1.24 -2.19 -0.09", "Cu -5.07 -4.37 -0.11", "Cu 2.52 0.02 -0.11", "Cu -3.81 2.22 -0.10", "Cu -5.08 0.02 -0.10", "Cu -1.28 2.21 -0.10", "Cu 1.24 2.20 -0.12", "Cu -6.33 -2.18 -0.11", "Cu -0.03 -4.34 -0.06"]}, "notes_on_the_results": {"doubts": ["The RPA's value includes a correction of +0.18 eV for its mesh, which may be too coarse."]}, "run_times": ["the RPA on PBEsol's orbitals, in the DFT code (69 atoms): 132 s on one H100.", "the RPA on PBEsol's orbitals, in the DFT code (64 atoms): 107 s on one H200.", "the RPA on PBEsol's orbitals, for the free adsorbate, in the DFT code (5 atoms): 23 s on one H100."]}